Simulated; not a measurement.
{"formula": "TaAl3", "space_group": "I4/mmm", "property": "relaxed structure and ground state", "method": {"name": "r²SCAN+rVV10", "program": "dft", "spin_orbit_shift_from": {"band gap": "r²SCAN+rVV10+SOC", "formation energy": "r²SCAN+rVV10+SOC"}, "in_general": "The crystal is relaxed with density functional theory in a plane-wave PAW code, using r²SCAN+rVV10, with spin. That is r²SCAN, a meta-GGA functional, with the nonlocal rVV10 term for dispersion forces. DFT starts from a learned potential's guess (PET-MAD or PET-OMat) where that lies near the starting structure, and from the starting structure too where the guess goes far. A few collinear magnetic orders are tried wherever a moment survives, and the relaxation keeps the starting symmetry unless such an order lowers it. All this is at 0 K, for perfectly ordered crystals, without zero-point energy, spin–orbit coupling or a Hubbard U."}, "values": {"volume_Å3_per_atom": 15.57, "density_g_per_cm3": 6.98, "formation_energy_eV_per_atom": -0.361, "cohesive_energy_eV_per_atom": 5.25, "band_gap_eV": 0.0, "formation_energy_with_spin_orbit_eV_per_atom": -0.357, "band_gap_with_spin_orbit_eV": 0.0, "magnetic_order": "none"}, "structure": {"cell": {"a": 3.83, "c": 8.491}, "sites": [["Ta", "2a", 0, 0, 0], ["Al", "2b", 0, 0, 0.5], ["Al", "4d", 0, 0.5, 0.25]], "relaxed_in": "r²SCAN+rVV10", "starting_structure": "a measured one from the Crystallography Open Database", "before_relaxation": {"space_group": "I4/mmm", "cell": {"a": 3.841, "c": 8.54}, "sites": [["Ta", "2a", 0, 0, 0], ["Al", "2b", 0, 0, 0.5], ["Al", "4d", 0, 0.5, 0.25]]}}, "measured": ["Measured at an unlisted temperature: a = 3.841 Å and c = 8.540 Å (Condron et al., Inorganic Chemistry, 2003; COD 4312726). The relaxed volume is 1.1% smaller."], "notes_on_the_results": {"notes": ["Relaxed TaAl₃: space group I4/mmm, 4 atoms in the primitive cell, 15.57 Å³ per atom, 6.98 g/cm³", "Neighbours: Ta has 12 Al (4 at 2.71 and 8 at 2.86 Å) [cuboctahedron]. Al1 has 4 Ta at 2.71 Å and 8 Al at 2.86 Å [cuboctahedron]. Al2 has 8 Al (4 at 2.71 and 4 at 2.86 Å) and 4 Ta at 2.86 Å [cuboctahedron]. The shortest Ta–Ta distance is 3.83 Å.", "Formation energy: −0.361 eV per atom, from bcc Ta (space group Im-3m) and fcc Al (space group Fm-3m).", "Cohesive energy: 5.25 eV per atom, from free atoms. The elements' own are Ta 8.34, Al 3.74. The calculated values leave out spin–orbit coupling, which lowers the cohesive energy of this crystal by 0.11 eV per atom, to 5.14. That estimate combines the change in its formation energy with those in the elements' own cohesive energies.", "Magnetism: no moments survive from a start with parallel spins.", "Band gap (r²SCAN+rVV10): none, as the valence and conduction bands overlap, by at least 0.45 eV. The density of states at the Fermi level, averaged over about 0.1 eV, is 0.16 per eV per atom.", "Band gap in r²SCAN+rVV10, with spin–orbit coupling: none, as the valence and conduction bands overlap by at least 0.40 eV. Without it there is none, as they overlap by at least 0.45 eV. The two overlaps come from different k-points, so a change in them needn't all be the coupling's. The coupling lowers the density of states at the Fermi level by 0.03 per eV per atom, to 0.13.", "In r²SCAN+rVV10 the coupling raises the formation energy by 0.004 eV per atom, to −0.357."]}, "run_times": {"this_calculation": ["r²SCAN+rVV10 single point, 3 runs (4 atoms): from 3 s (147 k-points, spin-polarised) to 4 s (600 k-points, spin-polarised, light settings) on 4 vCPUs (AMD EPYC), summing to 10 s.", "r²SCAN+rVV10 relaxation (4 atoms, 600 k-points, 5 steps): 4 s on 4 vCPUs (AMD EPYC).", "r²SCAN+rVV10 relaxation (4 atoms, 3,456 k-points, 5 steps): 6 s on 16 vCPUs (AMD EPYC).", "r²SCAN+rVV10 single point with band energies, 3 runs (4 atoms, 800 k-points): from 4 s (bands at 17 k-points) to 8 s (bands at 32 k-points) on 4 vCPUs (AMD EPYC), summing to 17 s.", "r²SCAN+rVV10 single point with band energies (4 atoms, 800 k-points, bands at 969 k-points): 4 s on 16 vCPUs (AMD EPYC).", "r²SCAN+rVV10 single point with density of states (4 atoms, 3,087 k-points): 12 s on 4 vCPUs (AMD EPYC).", "r²SCAN+rVV10+SOC single point with density of states (4 atoms, 3,087 k-points): 7 s on 16 vCPUs (AMD EPYC).", "r²SCAN+rVV10+SOC single point with band energies (4 atoms, 3,087 k-points, bands at 10 k-points): 8 s on 16 vCPUs (AMD EPYC).", "Together these used 9.5 vCPU-minutes."]}}